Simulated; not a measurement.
{"formula": "Rb2AgVS4", "space_group": "Fddd", "property": "relaxed structure and ground state", "method": {"name": "rVV10", "program": "VASP 6.6.1", "in_general": "The crystal is relaxed with density functional theory in VASP, a plane-wave PAW code, using rVV10, a nonlocal van der Waals functional, with spin. DFT starts from a learned potential's guess (PET-MAD or PET-OMat) where that lies near the starting structure, and from the starting structure too where the guess goes far. A few collinear magnetic orders are tried wherever a moment survives, and the relaxation keeps the starting symmetry unless such an order lowers it. All this is at 0 K, for perfectly ordered crystals, without zero-point energy, spin–orbit coupling or a Hubbard U. VASP gives the energies, forces and stresses, and our own optimiser moves the atoms and the cell, with the stress corrected for the finite cutoff."}, "structure": {"origin_choice": 2, "cell": {"a": 5.855, "b": 13.296, "c": 22.877}, "sites": [["Rb", "16g", 0.125, 0.125, 0.4439], ["Ag", "8a", 0.125, 0.125, 0.125], ["V", "8b", 0.125, 0.125, 0.625], ["S", "32h", 0.0782, 0.276, 0.9318]], "relaxed_in": "rVV10", "starting_structure": "a measured one from the Crystallography Open Database", "before_relaxation": {"space_group": "Fddd", "origin_choice": 2, "cell": {"a": 5.82, "b": 13.359, "c": 23.184}, "sites": [["Rb", "16g", 0.125, 0.125, 0.4451], ["Ag", "8a", 0.125, 0.125, 0.125], ["V", "8b", 0.125, 0.125, 0.625], ["S", "32h", 0.0785, 0.2775, 0.9302]]}}, "values": {"volume_Å3_per_atom": 27.83, "density_g_per_cm3": 3.42, "formation_energy_eV_per_atom": -1.015, "band_gap_eV": 1.29, "least_direct_gap_eV": 1.41, "magnetic_order": "none"}, "measured": ["Measured at an unlisted temperature: a = 5.820 Å, b = 13.359 Å and c = 23.184 Å (Bensch and Dürichen, Chemische Berichte, 1996; COD 1509519). The relaxed volume is 1.2% smaller. In the measured cell, the relaxed fractional coordinates put every atom within 0.05 Å of its measured place."], "notes_on_the_results": {"notes": ["Relaxed Rb₂AgVS₄: space group Fddd, 16 atoms in the primitive cell, 27.83 Å³ per atom, 3.42 g/cm³", "Neighbours: Rb has 8 S at 3.34 to 3.79 Å. Ag has 4 S at 2.54 Å and 2 V at 2.93 Å [AgS₄ tetrahedron, angles 94 to 118°]. V has 4 S at 2.20 Å and 2 Ag at 2.93 Å [VS₄ tetrahedron, angles 106 to 114°]. S has 1 V at 2.20 Å, 1 Ag at 2.54 Å (V–S–Ag 76°) and 4 Rb at 3.34 to 3.79 Å. The shortest Rb–Ag distance is 3.96 Å and Rb–V 3.96 Å.", "Formation energy: −1.015 eV per atom, from bcc Rb (space group Im-3m), fcc Ag (space group Fm-3m), bcc V (space group Im-3m) and orthorhombic S₈ (space group Fddd).", "Magnetism: no moments survive from a start with parallel spins.", "Band gap (rVV10): 1.29 eV, indirect, from a point near k = (0.49, 0, 0) to Γ. The least direct gap is 1.41 eV, at a point near k = (0.49, 0, 0). Here k is in the reciprocal axes of the conventional cell."]}, "run_times": {"this_calculation": ["VASP, rVV10 single point, 2 runs (16 atoms): 1.9 min (15 k-points, spin-polarised, light settings) and 4.2 min (48 k-points) on 32 vCPUs (AMD EPYC).", "The learned potential PET-OMat, finite-difference Hessian to precondition DFT's relaxation (16 atoms): 11 s on 4 vCPUs (AMD EPYC).", "VASP, rVV10 relaxation (16 atoms, 15 k-points, 5 steps): 8.2 min on 32 vCPUs (AMD EPYC).", "VASP, rVV10 single point with band energies (16 atoms, 20 k-points, bands at 96 k-points): 13 min on 32 vCPUs (AMD EPYC).", "Together these used 14 vCPU-hours."]}}